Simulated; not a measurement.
{"formula": "Ni3(O2)4", "space_group": "R-3", "property": "surface energy and work function", "of": {"face": "(1 1 -2 0)", "terminations": ["O, with Ni2O2 at 0.54 Å beneath it as cut", "O, with NiO2 at 0.61 Å beneath it as cut"]}, "method": {"name": "r²SCAN on a slab", "program": "dft", "known_error": "In our r²SCAN tests on four faces of Fe and Ni, work functions were 0.25 to 1.0 eV too low, and Fe's mean surface energy matched measurement; other magnets' are untested."}, "notes": ["The slab was started in the crystal's magnetic order, and no other was tried at the face.", "The surface stress is rough: in our test on one face of a metal, it went from 0.8 to 1.9 N/m with the mesh and the thickness.", "The moments are sizes, for each element's outermost atoms, however deep those lie. Each is within a sphere whose radius is about 0.4 of its atom's shortest bond, so a change in that bond at the face changes the value by that alone.", "The cut breaks 19.7 Ni–O (1.97 to 2.00 Å) bonds per nm², for the two new faces together.", "The slab's two sides differ, so its energy and stress are their means, and any pair of numbers is in the order of the terminations.", "The slab's atoms weren't shaken in DFT, so any distortion that orders the orbitals at the face may have been missed. In our tests with a U on six faces whose ions have a choice of orbitals, shaking lowered two surface energies, by 12 and 23%.", "The slab is bare and stoichiometric. A learned potential (PET-OMat) chose its cut and starting positions, from which r²SCAN relaxed it, with its middle held. A reconstruction may have been missed, and no other thickness was tried.", "The remaining notes are on the crystal's structure and ground state.", "Without a U, r²SCAN can turn an insulating oxide or halide with moments into a metal.", "r²SCAN can give a metal moments that are too large, or that the real one lacks, and can choose the wrong order."], "caution": "Some of these results are doubtful; see the notes after them.", "values": {"mean_surface_energy_J_per_m2": 1.3, "work_function_eV": [5.18, 5.25], "mean_tensile_surface_stress_averaged_over_directions_N_per_m": 0.6, "outer_atoms_move_out_from_slab_middle_A": [{"O": 0.08}, {"O": -0.24}], "moment_within_spheres_of_topmost_atoms_μB": [{"Ni": 1.44}, {"Ni": 1.46}], "their_moment_within_spheres_in_the_crystal_μB": [{"Ni": 1.29}, {"Ni": 1.39}]}, "structure": {"cell": {"a": 6.619, "c": 7.949}, "sites": [["Ni", "9d", 0.5, 0, 0.5], ["O", "6c", 0, 0, 0.0917], ["O", "18f", 0.0493, 0.4332, 0.026]], "relaxed_in": "r²SCAN", "starting_structure": "a calculated one from the Open Quantum Materials Database", "slab": {"atoms": 44, "thickness_A": 13.2, "surface_cell": {"a": 4.66, "b": 6.53, "gamma": 91.1}}}, "ground_state": {"method": "r²SCAN", "program": "dft", "energy_above_hull_meV_per_atom": 182, "magnetic_order": "ferrimagnetic"}, "notes_on_the_results": {"notes": ["Relaxing moves O atoms by up to 1.5 Å, so the values are of a face that has rearranged, and may no longer end as it was cut.", "In r²SCAN+U (U = 2.4 eV on Ni) the crystal is a metal. Here it's relaxed and cut without the U, which our slabs keep only for closed shells, or for magnets with a clear gap. The slab's d or f electrons may still have settled in other orbitals than the crystal's, which isn't checked directly.", "Another cut of this face gives 1.24 J/m², as the mean of its two sides.", "The remaining notes are on the crystal's structure and ground state.", "In its magnetic order, a distortion strains the crystal by up to 0.2%, which is averaged out in the structure that is given."]}, "run_times": {"this_property": ["The learned potential PET-OMat, first guess at the structure, which DFT may not use (11 atoms): 8 s on 4 vCPUs (Intel Xeon).", "The learned potential PET-OMat, screening and relaxations of candidate slabs, 3 runs (at most 96 atoms): from 2.3 min (1 face) to 6.0 min (12 faces) on 16 vCPUs (AMD EPYC), summing to 13 min.", "r²SCAN relaxation in a fixed cell (33 atoms, 64 k-points, spin-polarised, cell with vacuum, 6 steps): 8 s on one H100 GPU.", "r²SCAN relaxation in a fixed cell, 3 runs (spin-polarised, cell with vacuum): from 4.0 min (88 atoms, 25 k-points, 7 steps) to 6.9 min (44 atoms, 48 k-points, 9 steps) on 16 vCPUs (AMD EPYC), summing to 16 min.", "r²SCAN single point, 2 runs (spin-polarised): 5 s (11 atoms, 2,016 k-points) and 9 s (33 atoms, 144 k-points, cell with vacuum) on one H100 GPU.", "r²SCAN single point, 5 runs (spin-polarised): from 48 s (11 atoms, 2,160 k-points) to 6.4 min (88 atoms, 49 k-points, cell with vacuum) on 16 vCPUs (AMD EPYC), summing to 20 min.", "Together these used 13 vCPU-hours and 22 s of an H100.", "These runs were for 4 cuts of its faces together."]}}